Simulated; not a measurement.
{"formula": "AcCrGeO6", "space_group": "P-31c", "property": "band gap", "method": {"name": "HSE06, without phonons or spin–orbit coupling, but for the values that name the coupling", "program": "dft", "known_error": "In our tests on 44 magnetic insulators of 3d metals, HSE06 missed the measured gap, mostly an edge of absorption, by 0.7 eV on average, and was usually too wide."}, "notes": ["The least direct gap is taken within one spin.", "HSE06's band edges were sought on its k-mesh, at points where the ground state's bands lie at or near their edges, and where its own levels pointed to a narrower gap. So a place that symmetry doesn't fix is usually taken from those bands, and is only rough.", "That is with the moments along c, and is only an estimate, since a magnet's band edges may be other states in the two methods.", "Coordinates of k are in the reciprocal axes of the conventional cell.", "The remaining notes are on the crystal's structure and ground state.", "r²SCAN+U can choose the wrong magnetic order, or give one to a crystal that really has none."], "caution": "The crystal's structure or ground state is in some doubt; see the notes after the results.", "values": {"band_gap_eV": 2.36, "gap_type": "indirect, but nearly direct", "valence_top_at": "near k = (0.33, 0.3, 0.33)", "conduction_bottom_at": "near k = (0.66, −0.31, 0.38)", "least_direct_gap_eV": 2.37, "least_direct_gap_at": "near k = (0.63, −0.31, 0.45)", "band_gap_with_spin_orbit_eV": 2.36, "sizes_of_the_largest_moments_within_atomic_spheres_μB": {"Cr": 1.0}}, "structure": {"cell": {"a": 5.006, "c": 10.626}, "sites": [["Cr", "2c", "1/3", "2/3", 0.25], ["Ac", "2b", 0, 0, 0], ["Ge", "2d", "2/3", "1/3", 0.25], ["O", "12i", 0.0031, 0.399, 0.1491]], "relaxed_in": "r²SCAN+U (U = 1 eV on Cr)", "starting_structure": "a calculated one from the Alexandria database"}, "ground_state": {"method": "r²SCAN+U", "program": "dft", "energy_above_hull_meV_per_atom": 83, "band_gap_eV": 0.87, "band_gap_with_spin_orbit_eV": 0.87, "magnetic_order": "ferromagnetic", "kind_of_order_is_decided_in_this_method": false}, "notes_on_the_results": {"notes": ["At their nearest, the two edges' k-points lie 0.18 Å⁻¹ apart.", "Both edges belong to the majority spin.", "Spin–orbit coupling doesn't change the gap in r²SCAN+U on this structure, and so is taken not to change HSE06's.", "The remaining notes are on the crystal's structure and ground state.", "The magnetic order is undecided, since the lowest states are too close to rank with confidence.", "The gap depends on the order: in r²SCAN+U and on the same k-points, another state, with opposed spins and no net moment, has a gap that is 0.08 eV wider."]}, "run_times": {"this_property": ["HSE06 single point with band energies (18 atoms, 32 k-points, bands at 3 k-points, spin-polarised): 1.8 min on 32 vCPUs (Intel Xeon)."]}}